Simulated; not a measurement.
{"material": "amorphous SiO₂/largely crystalline HfO₂ with an oxide layer of 75% Tc and 25% Zr", "family": "dipole layers between amorphous silica and largely crystalline hafnia", "design": {"dopant": "Tc", "codopant": "Zr", "share": 25}, "added_cations_1e14_per_cm2": {"Tc": 5.44, "Zr": 1.81}, "method": "Learned potentials made this structure. NEP89 quenched the two films, and PET-MAD relaxed them, and then, with every mass set to 25 u, melted the middle of the stack at 5000 K, held it at 3200 K for 4.5 ps, cooled it to 1400 K in 9 ps and then to 100 K, and relaxed it. r²SCAN at 500 eV (PAW, Γ point, dipole correction) then relaxed it for up to 12 steps, towards 0.12 eV/Å. Atoms tagged 0 stayed where the potentials put them, and those tagged 2 moved as one body. The undoped stacks' and crystalline oxides' values were calculated beforehand in the DFT code, with the same PAW files. A threshold shift is the vacuum step of a blank, which is the same stack with a layer of HfO₂, less this stack's. In trials with Tc alone, no chain of bonds joined the silica to the hafnia in 8 of 11 cells. The shift of such a cell is that of two separate faces with the oxide between them, and not of a bonded gate stack.", "check_against_measurements": "This method missed its check: for six elements, differences between mean shifts were 0.32 V off, where 0.25 was allowed and predicting no change gives 0.44. That supports a large change's direction, and not its size. The other quantities are unchecked. No measured shift was compared for Tc. No measured shift was compared for Zr.", "limits": "There is no silicon channel, gate metal or fixed charge, and the layer was put at the interface by hand. The potentials have no explicit long-range electrostatics. PET-MAD's energies favour large dipoles more than r²SCAN's do, so it probably exaggerates differences between layers. The slab's free faces can set its gap. The melt's height is fixed by an assumed volume for each oxide, which the added thickness mostly repeats.", "note": "This is one small glass. Its step scatters from glass to glass by 0.6 to 1.2 V, depending on the layer, so only the mean of many is a prediction. A state's shares are as the DFT code divides it among the atoms, and another division would give other shares.", "zero_of_the_shifts": "The blank only adds HfO₂ to HfO₂, which should shift nothing, yet its vacuum step lies 0.26 ± 0.05 V from that of the stack with no layer, for an unknown cause. So the zero of these shifts is unsure by about that much, and those from the blank were mostly more negative than the measured ones. This layer's mean shift is negative from the blank and positive from the stack with no layer, so the calculation doesn't show which way it moves a threshold.", "r2SCAN": {"vacuum_step_hafnia_less_silica_eV": -0.903, "slab_gap_eV": 1.61, "highest_filled_state_shares": {"O": 0.95, "Si": 0.0, "Hf": 0.05, "Tc": 0.0, "Zr": 0.0}, "lowest_empty_state_shares": {"O": 0.48, "Si": 0.0, "Hf": 0.01, "Tc": 0.49, "Zr": 0.02}, "threshold_shift_V": -0.656, "largest_force_left_eV_per_angstrom": 0.116, "dopants": {"Tc": {"effective_coordination_number": 3.92, "oxygen_bond_angstrom": 1.721, "share_of_its_oxygens_on_Si": 0.0, "share_of_its_oxygens_on_Hf": 0.29}, "Zr": {"effective_coordination_number": 4.34, "oxygen_bond_angstrom": 2.012, "share_of_its_oxygens_on_Si": 0.22, "share_of_its_oxygens_on_Hf": 0.0}}, "Si_O_Si_bridges": 47, "oxygens_on_one_Si": 2, "O_O_bonds": 0}, "structure_from_the_learned_potentials": {"cell_angstrom": [10.5, 10.5, 32.0], "elements": "O O Si O O O O Si Si O O Si O O O Si O O Si Si Si O O Si O O O Si O O Si Si O O O O O Si Si O O O Si Si O O Si O O Si O O O O O O O O O Si O Si Si O O O O Si Si O O Si O Hf O Hf O Hf Hf O O Hf Hf O O O O Hf O O O O O O O Hf O Hf O Hf O Hf O O Hf O O Hf O O O Hf O Hf O O O O O Hf O O O Hf O O O O Hf Hf O Hf Hf Hf O O O Hf O O O O O Hf Tc O O Zr O Tc Tc O Tc O O O Tc Zr O O O O O O O O O O O O O O O O Tc O O", "tags": "011101000101001110010010000011001100010010101110111010100001101011110111112211121121222211222112111112122111222222221111121112121221121222211222111111111111111111111111111111111", "positions_angstrom": [[2.293, 9.936, 7.366], [7.784, 0.508, 10.263], [5.286, 7.724, 12.128], [3.954, 6.99, 12.669], [10.026, 10.475, 7.571], [9.4, 6.756, 12.368], [7.614, 9.796, 6.262], [3.198, 8.731, 6.772], [0.568, 2.601, 8.839], [2.429, 7.406, 17.663], [9.346, 1.275, 5.474], [4.11, 0.019, 11.899], [1.461, 1.271, 8.847], [9.196, 4.045, 5.606], [3.801, 4.457, 12.838], [6.208, 6.166, 9.963], [3.993, 1.028, 13.157], [6.15, 9.936, 8.418], [1.002, 10.329, 8.265], [7.516, 3.168, 12.844], [3.392, 6.002, 7.648], [3.493, 7.612, 7.924], [6.653, 8.648, 19.022], [0.441, 7.893, 5.971], [5.853, 1.203, 6.456], [0.282, 7.858, 7.613], [1.754, 5.787, 7.714], [6.083, 5.442, 6.913], [7.728, 6.199, 10.531], [5.056, 0.438, 10.656], [0.398, 6.431, 8.423], [9.341, 2.633, 6.395], [5.574, 4.91, 10.788], [3.77, 3.081, 10.668], [2.081, 8.043, 5.699], [0.166, 2.857, 7.297], [4.703, 9.292, 6.29], [2.954, 4.226, 9.848], [6.062, 10.117, 6.801], [10.09, 9.16, 5.39], [2.88, 5.588, 10.706], [6.029, 2.026, 8.917], [2.966, 5.779, 12.314], [9.2, 10.286, 6.166], [0.917, 9.39, 9.569], [1.456, 3.762, 9.492], [1.03, 9.83, 11.113], [9.614, 5.577, 7.828], [10.319, 0.414, 11.379], [4.813, 3.798, 11.71], [9.719, 2.333, 9.683], [6.267, 6.156, 8.356], [4.956, 9.253, 12.512], [4.55, 5.86, 6.446], [2.564, 10.273, 11.437], [10.116, 6.56, 5.459], [7.469, 5.895, 6.14], [5.995, 3.833, 6.917], [8.076, 2.392, 7.374], [6.274, 0.566, 9.61], [8.115, 6.928, 17.466], [9.087, 5.544, 6.251], [9.092, 1.35, 10.803], [3.85, 4.76, 8.617], [0.751, 8.477, 11.943], [1.385, 6.036, 12.594], [5.431, 7.496, 10.511], [0.352, 6.928, 11.678], [6.465, 2.39, 7.399], [8.558, 2.351, 11.936], [0.348, 6.572, 10.048], [7.903, 6.22, 12.152], [6.412, 4.634, 22.958], [8.118, 0.736, 22.474], [4.638, 0.486, 24.6], [8.13, 1.748, 26.179], [2.87, 7.102, 22.73], [1.122, 6.014, 22.462], [2.764, 3.396, 21.177], [6.376, 2.899, 26.608], [9.285, 0.025, 14.241], [6.417, 8.548, 21.27], [9.876, 4.333, 25.077], [2.939, 3.769, 18.966], [4.638, 5.735, 24.595], [9.883, 0.457, 26.554], [1.127, 0.491, 24.596], [4.632, 6.995, 26.177], [5.206, 0.472, 18.121], [3.644, 2.359, 16.276], [9.886, 8.148, 26.606], [8.134, 8.464, 24.793], [4.635, 8.462, 24.788], [8.127, 9.87, 21.066], [6.344, 9.85, 22.939], [4.631, 1.748, 26.18], [1.113, 9.892, 21.01], [4.618, 5.99, 22.457], [9.877, 9.863, 22.926], [6.482, 3.482, 21.279], [1.636, 0.638, 14.734], [1.128, 1.748, 26.178], [10.046, 0.881, 16.621], [1.127, 3.215, 24.787], [1.13, 6.998, 26.173], [2.932, 9.83, 22.874], [1.089, 4.645, 20.968], [9.92, 3.353, 21.294], [6.387, 0.457, 26.551], [4.63, 3.209, 24.785], [2.88, 5.706, 26.539], [9.883, 9.585, 25.08], [8.126, 5.741, 24.596], [2.879, 4.328, 25.074], [8.128, 3.214, 24.789], [1.122, 5.739, 24.593], [2.914, 4.937, 16.518], [4.18, 1.799, 20.501], [6.544, 3.101, 19.164], [9.89, 8.609, 21.244], [8.14, 7.404, 20.943], [2.88, 8.146, 26.605], [2.846, 4.598, 22.886], [4.585, 0.739, 22.508], [9.894, 4.613, 22.936], [6.381, 5.706, 26.552], [0.996, 3.159, 17.033], [6.38, 8.147, 26.61], [2.81, 8.527, 21.238], [6.386, 9.581, 25.082], [8.138, 0.49, 24.598], [1.116, 0.769, 22.454], [8.158, 6.047, 22.49], [6.379, 4.332, 25.079], [6.376, 7.117, 22.728], [9.878, 2.899, 26.606], [2.88, 0.456, 26.547], [8.132, 6.995, 26.181], [2.879, 2.897, 26.604], [4.616, 7.441, 20.956], [2.912, 1.918, 22.671], [1.133, 8.465, 24.783], [9.877, 5.707, 26.549], [2.884, 9.581, 25.08], [2.618, 3.482, 17.277], [6.26, 1.904, 22.526], [2.647, 1.25, 18.46], [7.788, 1.006, 15.483], [7.862, 2.489, 16.946], [3.298, 7.744, 16.258], [8.075, 8.494, 18.041], [8.13, 0.663, 18.806], [0.171, 10.443, 15.334], [5.971, 2.898, 12.367], [7.795, 4.754, 12.824], [4.863, 7.117, 16.369], [8.057, 2.335, 18.684], [4.006, 0.753, 15.1], [7.717, 2.542, 14.306], [1.136, 7.413, 20.897], [5.945, 0.541, 15.277], [3.474, 9.55, 15.986], [0.446, 8.878, 15.863], [8.149, 4.643, 21.033], [6.701, 7.171, 12.76], [4.785, 10.008, 20.909], [3.216, 9.328, 19.214], [4.663, 4.437, 21.062], [1.097, 2.164, 20.922], [9.86, 1.888, 22.729], [9.529, 3.167, 19.048], [8.164, 2.149, 20.912], [7.971, 9.549, 16.644], [2.486, 7.098, 14.934], [3.933, 0.425, 19.214], [9.902, 7.162, 22.72], [9.524, 8.726, 18.96]]}, "structure_after_r2SCAN": {"cell_angstrom": [10.5, 10.5, 32.0], "elements": "O O Si O O O O Si Si O O Si O O O Si O O Si Si Si O O Si O O O Si O O Si Si O O O O O Si Si O O O Si Si O O Si O O Si O O O O O O O O O Si O Si Si O O O O Si Si O O Si O Hf O Hf O Hf Hf O O Hf Hf O O O O Hf O O O O O O O Hf O Hf O Hf O Hf O O Hf O O Hf O O O Hf O Hf O O O O O Hf O O O Hf O O O O Hf Hf O Hf Hf Hf O O O Hf O O O O O Hf Tc O O Zr O Tc Tc O Tc O O O Tc Zr O O O O O O O O O O O O O O O O Tc O O", "tags": "011101000101001110010010000011001100010010101110111010100001101011110111112211121121222211222112111112122111222222221111121112121221121222211222111111111111111111111111111111111", "positions_angstrom": [[2.293, 9.936, 7.366], [7.785, 0.524, 10.262], [5.292, 7.733, 12.122], [3.957, 7.003, 12.664], [10.026, 10.475, 7.571], [9.414, 6.761, 12.366], [7.614, 9.796, 6.262], [3.198, 8.731, 6.772], [0.568, 2.601, 8.839], [2.44, 7.646, 17.716], [9.346, 1.275, 5.474], [4.112, 0.032, 11.925], [1.461, 1.271, 8.847], [9.196, 4.045, 5.606], [3.822, 4.47, 12.834], [6.219, 6.173, 9.963], [3.974, 1.045, 13.184], [6.15, 9.936, 8.418], [1.002, 10.329, 8.265], [7.525, 3.171, 12.886], [3.392, 6.002, 7.648], [3.493, 7.612, 7.924], [6.436, 8.843, 19.299], [0.441, 7.893, 5.971], [5.853, 1.203, 6.456], [0.282, 7.858, 7.613], [1.754, 5.787, 7.714], [6.083, 5.442, 6.913], [7.739, 6.219, 10.522], [5.063, 0.455, 10.678], [0.398, 6.431, 8.423], [9.341, 2.633, 6.395], [5.595, 4.91, 10.783], [3.786, 3.088, 10.674], [2.081, 8.043, 5.699], [0.166, 2.857, 7.297], [4.703, 9.292, 6.29], [2.96, 4.22, 9.848], [6.062, 10.117, 6.801], [10.09, 9.16, 5.39], [2.89, 5.585, 10.703], [6.029, 2.026, 8.917], [2.979, 5.785, 12.309], [9.2, 10.286, 6.166], [0.935, 9.394, 9.569], [1.465, 3.758, 9.49], [1.04, 9.83, 11.114], [9.614, 5.577, 7.828], [10.314, 0.395, 11.388], [4.836, 3.804, 11.709], [9.734, 2.345, 9.72], [6.267, 6.156, 8.356], [4.964, 9.26, 12.509], [4.55, 5.86, 6.446], [2.567, 10.282, 11.454], [10.116, 6.56, 5.459], [7.469, 5.895, 6.14], [5.995, 3.833, 6.917], [8.076, 2.392, 7.374], [6.271, 0.57, 9.616], [7.896, 7.203, 17.647], [9.087, 5.544, 6.251], [9.094, 1.348, 10.828], [3.85, 4.76, 8.617], [0.774, 8.467, 11.932], [1.399, 6.031, 12.594], [5.427, 7.494, 10.506], [0.365, 6.924, 11.676], [6.465, 2.39, 7.399], [8.556, 2.304, 12.005], [0.35, 6.563, 10.049], [7.918, 6.226, 12.142], [6.13, 4.868, 23.248], [7.823, 0.977, 22.774], [4.349, 0.744, 24.91], [7.841, 2.006, 26.489], [2.593, 7.347, 23.051], [0.842, 6.251, 22.77], [2.471, 3.628, 21.466], [6.087, 3.157, 26.918], [9.163, 0.171, 14.482], [6.124, 8.777, 21.587], [9.587, 4.592, 25.386], [2.714, 3.9, 19.205], [4.348, 5.994, 24.904], [9.594, 0.716, 26.863], [0.838, 0.75, 24.905], [4.343, 7.254, 26.486], [4.935, 0.605, 18.473], [3.461, 2.51, 16.458], [9.597, 8.407, 26.916], [7.844, 8.722, 25.102], [4.346, 8.721, 25.097], [7.838, 10.112, 21.372], [6.059, 10.097, 23.241], [4.342, 2.006, 26.489], [0.831, 10.13, 21.344], [4.331, 6.212, 22.759], [9.58, 10.122, 23.234], [6.208, 3.726, 21.563], [1.501, 0.912, 14.828], [0.839, 2.007, 26.487], [9.975, 1.152, 16.795], [0.838, 3.474, 25.096], [0.84, 7.257, 26.482], [2.647, 10.08, 23.191], [0.817, 4.881, 21.262], [9.637, 3.594, 21.59], [6.098, 0.716, 26.86], [4.341, 3.468, 25.094], [2.591, 5.964, 26.848], [9.594, 9.844, 25.389], [7.837, 6.0, 24.905], [2.59, 4.587, 25.383], [7.839, 3.473, 25.098], [0.833, 5.997, 24.902], [2.979, 5.133, 16.819], [3.815, 1.963, 20.752], [6.267, 3.258, 19.447], [9.609, 8.843, 21.579], [7.858, 7.643, 21.274], [2.591, 8.404, 26.914], [2.562, 4.844, 23.181], [4.286, 0.958, 22.806], [9.612, 4.861, 23.23], [6.092, 5.964, 26.862], [0.878, 3.512, 17.145], [6.091, 8.406, 26.919], [2.538, 8.759, 21.568], [6.097, 9.84, 25.391], [7.849, 0.749, 24.907], [0.825, 1.021, 22.767], [7.874, 6.286, 22.801], [6.09, 4.591, 25.388], [6.084, 7.359, 23.044], [9.589, 3.158, 26.916], [2.591, 0.715, 26.856], [7.843, 7.254, 26.49], [2.59, 3.156, 26.914], [4.334, 7.642, 21.26], [2.634, 2.171, 22.966], [0.844, 8.724, 25.092], [9.588, 5.966, 26.858], [2.594, 9.84, 25.389], [2.505, 3.677, 17.489], [5.949, 2.138, 22.772], [2.388, 1.441, 18.578], [7.62, 1.206, 15.704], [7.614, 2.605, 17.217], [3.264, 7.928, 16.279], [7.847, 8.73, 18.311], [7.933, 0.851, 19.144], [0.085, 10.696, 15.522], [5.986, 2.909, 12.384], [7.822, 4.753, 12.793], [4.847, 7.36, 16.387], [7.795, 2.513, 18.981], [3.846, 0.974, 15.156], [7.691, 2.646, 14.395], [0.853, 7.649, 21.221], [5.774, 0.798, 15.457], [3.365, 9.729, 15.96], [0.455, 9.16, 16.073], [7.868, 4.887, 21.326], [6.707, 7.171, 12.747], [4.483, 10.193, 21.212], [2.864, 9.532, 19.524], [4.376, 4.644, 21.353], [0.808, 2.396, 21.223], [9.565, 2.142, 23.027], [9.251, 3.376, 19.33], [7.886, 2.388, 21.193], [7.803, 9.869, 16.965], [2.457, 7.196, 14.996], [3.589, 0.622, 19.476], [9.62, 7.409, 23.046], [9.264, 8.917, 19.279]]}, "run_times": ["melt and quench of 2 cells with the learned potential PET-MAD, 64 runs (177 atoms): 2,389 to 5,946 s each on 4 vCPUs (AMD EPYC, Intel Xeon).", "r²SCAN relaxation, 128 runs (177 atoms): 175 to 1,146 s each on 16 vCPUs (AMD EPYC, Intel Xeon).", "HSE06 single point, 2 runs (177 atoms): 829 to 1,433 s each on 16 vCPUs (AMD EPYC, Intel Xeon)."]}